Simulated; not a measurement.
{"material": "amorphous InGaZnO₄", "defect": "Si in place of O", "method": "These results are calculated by density functional theory, in the hybrid HSE06 unless a key names another functional. The film is modelled by 6 periodic cells, with no surface, which were chosen from 8 for a low energy and a wide gap. First the learned potential PET-MAD-S 1.6 quenched them from the melt at about 60 K/ps, with springs to keep hot anions from pairing. r²SCAN then aged each by keeping whichever of over 100 local disturbances lowered it, and r²SCAN+rVV10 relaxed it to zero stress. Plain r²SCAN then relaxed its atoms once more. Each site is a random O atom of a cell. The film only relaxes about the defect, and isn't melted or annealed with it, so an impurity that was there during growth may be bonded otherwise. Our plane-wave PAW DFT code relaxed each charge at fixed volume and spin, first in r²SCAN (500 eV) from distorted starts and from the neighbouring charges' structures, and then in HSE06 (450 eV) from the best of those, at the k-point (¼, ¼, ¼), with Γ too for the band edges. Spin–orbit coupling and zero-point motion are left out. Charged cells have Kumagai and Oba's correction, and vertical levels that of Gake et al., both in our own code, with the film's dielectric constants from perturbation theory in r²SCAN, at Γ in one to three of its cells. A carrier that is trapped away from the defect gets a point charge of its own, even in a neutral cell. Where such a neutral has one pair and no spin, the defect's point charge is shifted by the dipole of the ions' moves. With a distant carrier the correction is rough, and can be off by more than the error stated below.", "known_error": "In our tests, mostly on vacancies, H and main-group guests in oxides and nitrides, a site's thermodynamic level in HSE06 moved by 0.05 eV in VASP at the same structures (root mean square), by 0.2 in a cell four times as large, and by 0.2 with 60% more starts, which moved a mean of six sites by 0.1. Most hardly moved, and a few by 1 eV or more. Those starts moved HSE06's vertical levels by 0.4 eV, and formation energies in both HSE06 and r²SCAN by 0.2, apart from two sites in Si₃N₄. Where we compared them, HSE06's gaps of such cells lay from about 1.5 eV under measured ones (SiO₂ and AlN) to about 1 over (Nb₂O₅), so whether a level near an edge is in a real film's gap isn't settled.", "check_against_measurements": "In HSE06, eleven vertical levels in amorphous oxides were 0.9 eV from measured absorption, photoemission and detrapping energies (root mean square), which misses our bar of 0.6, though an absorption also has the attraction that these leave out. The error in a change was 1.2 eV, against 2.1 for predicting none. HSE06's thermodynamic levels in two silicate glasses failed against redox potentials in melts: under 80% of pairs were in order, and changes were worse than predicting none. A melt compensates each charge and these cells don't, and the errors follow the defect's charge, by about 1 eV for each unit.", "definitions": "A level is the Fermi level at which two relaxed charges are equal in energy, whatever barrier lies between them. A vertical level keeps the atoms of its first charge, and has no attraction between electron and hole. Each method's edges are its own highest filled and lowest empty levels of the same cell with nothing added. They can be tail states, and they and the film's own traps can lie on the miscoordinated atoms that a fast quench leaves. U is the level at which a charge gains an electron less that at which it loses one. It is given only at sites where every carrier is on or beside the defect, so its mean needn't be the difference of the mean levels. A carrier counts as spread if under about half of it lies in a sphere of 15 atoms' volume. So small a cell can't hold a shallow, hydrogen-like state. A state with no unpaired electron is spin-restricted. Each method has its own state of each charge, which is the lowest that it found before any correction, except that one with a spread carrier has to be 0.7 eV lower to count, and one with a carrier trapped elsewhere 0.5 eV. Charges that weren't tried can be lower, as the film itself can trap further carriers. A bond is any contact within 0.45 Å of the covalent radii's sum that no third atom bridges at over 80°. But two cations, or two anions, that have two N or O neighbours in common count as bonded only if they share a filled orbital near the gap. Formation energies have the Fermi level at the method's own valence edge, and exchange atoms with Si and O₂ molecules. They leave out what the glass itself gained, where undoing the defect shows a gain. An atom's spin or share is that in its Voronoi cell. Where a state lists contacts between the film's cations, two that have an N or O neighbour in common appear only if they share a filled orbital near the gap. A real bond can be missing from that list.", "charges_tried": ["+2", "+1", "0", "−1", "−2"], "site": "3 of 6", "place_angstrom": [2.71, 3.54, 7.93], "bonds_of_the_O_that_was_there_in_r2scan": "Zn at 1.93, In at 2.18, In at 2.19, In at 2.25 Å", "the_host_cells_atoms_by_number_of_bonds_in_r2scan": {"Ga": {"4": 9, "5": 6}, "In": {"5": 5, "6": 10}, "O": {"3": 24, "4": 36}, "Zn": {"4": 10, "5": 5}}, "structure_before_relaxing_made_from_the_r2scan_host": {"lattice_angstrom": [[11.193, -0.262, -0.136], [-0.263, 10.803, -0.078], [-0.131, -0.079, 10.673]], "positions_angstrom": {"Ga1": [0.13, 7.38, 0.63], "Ga2": [2.57, 9.74, 6.59], "Ga3": [3.86, 1.04, 4.49], "Ga4": [5.54, 6.13, 0.78], "Ga5": [6.96, 1.76, 7.5], "Ga6": [9.32, 9.32, 11.38], "Ga7": [7.17, 3.53, 2.09], "Ga8": [4.3, 9.15, 3.38], "Ga9": [9.48, 0.46, 6.67], "Ga10": [1.56, 3.1, 3.45], "Ga11": [9.74, 8.74, 3.86], "Ga12": [3.21, 8.13, 0.65], "Ga13": [6.94, 7.1, 3.56], "Ga14": [5.36, 2.3, 10.32], "Ga15": [8.97, 8.47, 6.85], "In16": [2.09, 1.77, 6.79], "In17": [7.76, 2.2, 4.61], "In18": [4.68, 3.79, 7.03], "In19": [1.55, 6.71, 3.29], "In20": [4.29, 6.9, 5.77], "In21": [10.52, 3.91, 1.05], "In22": [4.56, 4.21, 3.6], "In23": [0.8, 10.43, 9.0], "In24": [10.08, 5.67, 8.34], "In25": [3.47, 1.12, 1.37], "In26": [7.38, 5.16, 6.05], "In27": [1.71, 4.87, 6.41], "In28": [4.36, 10.01, 8.98], "In29": [6.05, 9.75, 5.97], "In30": [10.47, 2.58, 8.89], "O31": [6.67, 5.79, 10.16], "O32": [5.87, 8.57, 9.52], "O33": [6.16, 5.68, 4.44], "O34": [0.9, 1.2, 2.87], "O35": [2.98, 0.22, 8.07], "O36": [9.38, 7.53, 10.98], "O37": [10.04, 7.03, 6.79], "O38": [8.85, 4.21, 4.88], "O39": [2.71, 8.86, 9.72], "O40": [5.22, -0.16, 4.45], "O41": [5.42, 5.82, 7.2], "O42": [2.51, 4.77, 2.8], "O43": [8.6, 4.72, 1.95], "O44": [3.66, 4.84, 5.39], "O45": [9.15, 9.92, 8.02], "O46": [8.77, 7.16, 3.83], "O47": [5.62, 4.69, 1.85], "O48": [3.22, 7.77, 4.12], "O49": [0.42, 6.83, 9.6], "O50": [-0.2, 3.56, 3.12], "O51": [3.35, 2.34, 3.22], "O52": [8.77, 1.85, 7.92], "O53": [-0.13, 6.12, 1.99], "O54": [9.45, 4.27, 9.84], "O55": [0.45, 5.91, 4.91], "O56": [8.03, 5.49, 7.95], "O57": [7.86, 10.2, 0.2], "O58": [9.86, 1.55, 5.19], "O59": [4.2, 8.91, 6.79], "O60": [9.37, 9.59, 5.44], "O61": [5.9, 2.95, 8.68], "O62": [3.92, 3.08, 0.32], "O63": [7.15, 2.77, 0.35], "O64": [11.04, 4.04, 7.35], "O65": [5.83, 8.32, 4.36], "O66": [7.58, 0.6, 5.98], "O67": [0.3, 1.29, 7.91], "O68": [6.65, 3.17, 6.26], "O69": [9.58, 9.92, 2.47], "O70": [3.78, 6.37, 0.36], "O71": [10.19, 1.86, 0.18], "O72": [6.25, 0.13, 8.1], "O73": [2.97, 10.47, 2.74], "O74": [1.63, 8.0, 1.54], "O75": [8.46, 1.89, 2.61], "O76": [1.28, 3.08, 5.32], "O77": [-0.26, 9.97, 10.75], "O78": [1.03, 9.05, 7.35], "O79": [1.89, 1.07, 10.51], "O80": [2.33, 6.77, 6.89], "O81": [4.07, 2.02, 6.03], "O82": [0.37, 8.59, 4.12], "O83": [4.63, 8.82, 1.57], "O84": [7.16, 8.22, 7.02], "O85": [6.14, 2.79, 3.45], "O86": [6.78, 7.31, 1.72], "O87": [5.08, 0.62, 0.07], "O88": [1.14, 3.99, 0.0], "O89": [2.34, 0.1, 5.33], "Zn90": [9.83, 5.36, 3.58], "Zn91": [2.28, 2.82, 9.67], "Zn92": [7.39, 9.79, 8.87], "Zn93": [10.49, 3.36, 5.53], "Zn94": [0.44, 1.03, 1.0], "Zn95": [2.74, 4.76, 0.84], "Zn96": [8.29, 6.26, 0.84], "Zn97": [6.44, 6.92, 8.48], "Zn98": [6.34, 9.05, 0.74], "Zn99": [7.48, 4.16, 9.4], "Zn100": [1.2, 10.24, 3.52], "Zn101": [8.39, 1.27, 0.77], "Zn102": [10.22, 1.29, 3.25], "Zn103": [0.48, 7.66, 5.94], "Zn104": [1.86, 7.53, 8.55], "Si105": [2.71, 3.54, 7.93]}}, "gap_in_hse06_ev": 2.7, "gap_in_r2scan_ev": 1.5, "levels": [{"charges": "+2/+1", "above_valence_edge_in_hse06_ev": null, "below_conduction_edge_in_hse06_ev": null, "notes_on_hse06": ["Here there is no value, as a carrier is spread over the cell at charge +1."]}, {"charges": "+1/0", "above_valence_edge_in_hse06_ev": null, "below_conduction_edge_in_hse06_ev": null, "notes_on_hse06": ["Here there is no value, as a carrier is spread over the cell at charge +1."]}, {"charges": "0/−1", "above_valence_edge_in_hse06_ev": 3.72, "below_conduction_edge_in_hse06_ev": -1.02, "notes_on_hse06": ["Here it lies above the conduction edge, so charge −1 is at best metastable."]}, {"charges": "−1/−2", "above_valence_edge_in_hse06_ev": 2.73, "below_conduction_edge_in_hse06_ev": -0.03, "above_valence_edge_in_r2scan_ev": 1.93, "notes_on_hse06": ["Here it lies above the conduction edge, so charge −2 is at best metastable."]}, {"charges": "+2/0", "above_valence_edge_in_hse06_ev": 3.24, "below_conduction_edge_in_hse06_ev": -0.54, "notes_on_hse06": ["Here it lies above the conduction edge, so charge 0 is at best metastable."]}, {"charges": "0/−2", "above_valence_edge_in_hse06_ev": 3.22, "below_conduction_edge_in_hse06_ev": -0.52, "notes_on_hse06": ["Here it lies above the conduction edge, so charge −2 is at best metastable."]}], "vertical_levels": [{"from_charge": "0", "to_charge": "+1", "above_valence_edge_in_hse06_ev": 1.58, "below_conduction_edge_in_hse06_ev": 1.12}, {"from_charge": "−1", "to_charge": "0", "above_valence_edge_in_hse06_ev": 1.48, "below_conduction_edge_in_hse06_ev": 1.22}, {"from_charge": "−1", "to_charge": "−2", "above_valence_edge_in_hse06_ev": 3.47, "below_conduction_edge_in_hse06_ev": -0.77, "notes_on_hse06": ["Here it lies within the conduction band."]}, {"from_charge": "−2", "to_charge": "−1", "above_valence_edge_in_hse06_ev": 1.97, "below_conduction_edge_in_hse06_ev": 0.74}], "u_by_charge_in_hse06_ev": {"−1": -0.99}, "states_in_hse06": [{"charge": "+2", "unpaired_electrons": 0, "carriers": "on or beside the defect", "lowest_of_the_charges_tried_at_fermi_levels": "throughout the gap", "formation_energy_in_r2scan_ev": 0.25, "correction_included_in_hse06_ev": 0.66, "bonds_of_the_added_Si": "O at 1.64, O at 1.70, O at 1.72, Zn at 2.33 Å", "new_bonds_between_anions": ["O49–Si105 at 1.72 Å", "O70–Si105 at 1.70 Å", "O88–Si105 at 1.64 Å"], "shortest_new_or_shortened_unbridged_contacts_between_the_films_cations": ["In16–Zn91 at 2.75 Å"], "other_minima": [{"uncorrected_energy_over_this_in_hse06_ev": -0.12, "unpaired_electrons": 0, "carriers": "some trapped elsewhere in the film"}, {"uncorrected_energy_over_this_in_hse06_ev": 0.47, "unpaired_electrons": 2, "carriers": "some away from the defect"}], "unpaired_electrons_tried_in_either_method": [0, 2], "starts": {"HSE06": 3, "r²SCAN": 14}, "largest_force_ev_per_angstrom": 0.02, "relaxed_positions_of_atoms_that_moved_over_0.15_angstrom": {"Ga1": [-0.06, 7.16, 0.81], "Ga4": [5.28, 6.55, 0.84], "Ga7": [6.8, 3.84, 1.92], "Ga8": [4.32, 8.96, 3.28], "Ga9": [9.33, 0.41, 6.55], "Ga10": [1.57, 2.94, 3.5], "Ga12": [2.84, 8.61, 0.85], "Ga14": [5.54, 2.07, 10.25], "In16": [2.15, 1.87, 6.91], "In17": [7.79, 2.33, 4.49], "In18": [4.57, 3.81, 7.26], "In19": [1.54, 6.54, 3.31], "In21": [10.06, 3.75, 1.31], "In22": [4.56, 4.18, 3.81], "O31": [6.41, 5.87, 10.24], "O37": [10.12, 7.1, 6.97], "O40": [5.11, -0.25, 4.22], "O42": [2.51, 4.59, 2.92], "O43": [8.33, 4.85, 1.95], "O47": [5.24, 4.99, 1.87], "O48": [3.29, 7.56, 3.93], "O49": [0.5, 6.5, 9.88], "O50": [-0.18, 3.42, 3.17], "O51": [3.4, 2.17, 3.21], "O53": [-0.29, 5.91, 2.11], "O62": [4.17, 2.89, 0.33], "O66": [7.47, 0.65, 5.81], "O67": [0.42, 1.35, 8.03], "O70": [3.36, 6.29, 0.24], "O73": [2.91, 10.02, 2.2], "O74": [1.4, 7.86, 1.63], "O75": [8.62, 1.92, 2.62], "O80": [2.3, 6.94, 6.46], "O83": [4.6, 8.31, 1.43], "O85": [6.12, 2.9, 3.32], "O86": [6.86, 7.47, 1.77], "O87": [5.24, 0.42, 0.12], "O88": [1.83, 4.31, -0.37], "Zn90": [9.77, 5.47, 3.73], "Zn91": [2.66, 2.75, 9.47], "Zn95": [3.29, 4.44, 1.15], "Zn96": [8.13, 6.38, 0.76], "Zn102": [10.27, 1.11, 3.3], "Zn104": [2.2, 7.54, 8.3], "Si105": [2.05, 5.74, 9.78]}}, {"charge": "+1", "unpaired_electrons": 1, "carriers": "some spread over the cell", "bonds_of_the_added_Si": "O at 1.63, O at 1.64, O at 1.67, In at 2.68 Å", "new_bonds_between_anions": ["O49–Si105 at 1.67 Å", "O70–Si105 at 1.64 Å", "O88–Si105 at 1.63 Å"], "shortest_new_or_shortened_unbridged_contacts_between_the_films_cations": ["In16–Zn91 at 2.61 Å"], "atoms_with_most_spin": [{"atom": "Ga4", "spin": 0.02, "from_the_added_atom_angstrom": 4.8, "bonds": "O at 1.82, O at 1.86, O at 1.87, O at 1.88 Å"}], "other_minima": [{"uncorrected_energy_over_this_in_hse06_ev": 0.07, "unpaired_electrons": 1}, {"uncorrected_energy_over_this_in_hse06_ev": 0.51, "unpaired_electrons": 1}, {"uncorrected_energy_over_this_in_hse06_ev": 1.37, "unpaired_electrons": 1, "carriers": "on or beside the defect"}], "unpaired_electrons_tried_in_either_method": [1, 3], "starts": {"HSE06": 7, "r²SCAN": 21}, "largest_force_ev_per_angstrom": 0.024, "relaxed_positions_of_atoms_that_moved_over_0.15_angstrom": {"Ga1": [0.05, 6.97, 0.66], "Ga2": [2.45, 9.49, 6.54], "Ga3": [4.02, 1.04, 4.65], "Ga4": [5.61, 6.64, 0.98], "Ga5": [6.94, 1.96, 7.44], "Ga7": [6.74, 3.76, 1.88], "Ga8": [4.28, 8.99, 3.17], "Ga9": [9.71, 0.49, 6.8], "Ga10": [1.59, 2.95, 3.55], "Ga12": [2.85, 8.64, 0.71], "Ga14": [5.55, 1.88, 10.09], "In16": [2.25, 1.84, 6.97], "In17": [7.76, 2.35, 4.55], "In18": [4.67, 3.94, 7.18], "In19": [1.61, 6.54, 3.29], "In20": [4.39, 7.05, 5.69], "In21": [9.97, 3.69, 1.45], "In22": [4.48, 4.24, 3.81], "In23": [0.71, 10.36, 8.9], "In24": [9.83, 5.62, 8.32], "In26": [7.58, 5.28, 5.98], "In27": [1.66, 5.05, 6.6], "In28": [4.38, 9.98, 8.76], "In29": [6.16, 9.78, 5.61], "O31": [6.49, 5.99, 10.25], "O32": [5.99, 8.76, 9.37], "O33": [6.12, 5.82, 4.58], "O35": [2.91, 0.02, 8.02], "O36": [9.5, 7.45, 10.87], "O39": [2.87, 8.65, 9.58], "O40": [5.15, -0.17, 3.93], "O41": [4.83, 6.16, 7.62], "O42": [2.56, 4.6, 2.76], "O43": [8.23, 4.81, 1.96], "O44": [3.64, 4.96, 5.56], "O46": [8.83, 7.15, 4.01], "O47": [5.22, 5.03, 1.82], "O48": [3.31, 7.61, 3.93], "O49": [0.39, 6.31, 9.62], "O50": [-0.16, 3.47, 3.31], "O51": [3.38, 2.17, 3.27], "O53": [-0.28, 5.87, 2.1], "O54": [9.26, 4.34, 9.97], "O56": [7.77, 5.62, 7.97], "O59": [4.4, 9.19, 6.65], "O60": [9.2, 9.65, 5.38], "O61": [5.91, 3.16, 8.71], "O62": [4.13, 2.8, 0.24], "O64": [10.72, 4.0, 7.33], "O65": [5.82, 8.36, 4.15], "O66": [7.15, 0.83, 5.92], "O68": [6.63, 3.42, 6.24], "O70": [3.06, 5.7, -0.62], "O72": [6.21, 0.66, 8.65], "O73": [2.83, 9.92, 2.11], "O74": [1.61, 7.53, 1.39], "O75": [8.64, 1.96, 2.66], "O76": [1.41, 3.11, 5.46], "O78": [0.65, 9.37, 7.09], "O80": [2.45, 7.48, 6.68], "O81": [4.21, 2.1, 6.09], "O83": [4.6, 8.19, 1.33], "O84": [7.06, 8.1, 6.68], "O85": [6.08, 3.0, 3.4], "O86": [7.05, 7.53, 1.8], "O87": [5.16, 0.27, 0.27], "O88": [1.2, 3.84, -0.75], "O89": [2.55, -0.01, 5.23], "Zn90": [9.96, 5.5, 3.78], "Zn91": [2.6, 2.5, 9.47], "Zn92": [7.43, 10.14, 8.94], "Zn93": [10.58, 3.26, 5.46], "Zn95": [3.44, 4.52, 0.94], "Zn97": [6.41, 7.08, 8.43], "Zn98": [6.14, 9.45, 0.6], "Zn99": [7.3, 4.32, 9.5], "Zn102": [10.24, 1.06, 3.37], "Zn104": [3.27, 7.03, 8.5], "Si105": [1.56, 5.17, 9.28]}}, {"charge": "0", "unpaired_electrons": 0, "carriers": "on or beside the defect", "bonds_of_the_added_Si": "O at 1.68, Zn at 2.34, In at 2.56 Å", "new_bonds_between_anions": ["O80–Si105 at 1.68 Å"], "other_minima": [{"uncorrected_energy_over_this_in_hse06_ev": -0.56, "unpaired_electrons": 0, "carriers": "some spread over the cell"}, {"uncorrected_energy_over_this_in_hse06_ev": -0.4, "unpaired_electrons": 0, "carriers": "some spread over the cell"}, {"uncorrected_energy_over_this_in_hse06_ev": 0.47, "unpaired_electrons": 0}], "unpaired_electrons_tried_in_either_method": [0, 2], "starts": {"HSE06": 7, "r²SCAN": 34}, "largest_force_ev_per_angstrom": 0.039, "relaxed_positions_of_atoms_that_moved_over_0.15_angstrom": {"Ga3": [3.79, 1.19, 4.65], "Ga10": [1.52, 3.12, 3.18], "In16": [2.1, 1.97, 7.07], "In18": [4.75, 3.88, 7.16], "In20": [4.65, 6.97, 5.58], "In24": [10.15, 5.56, 8.24], "In27": [1.74, 4.9, 6.04], "In30": [10.44, 2.46, 8.78], "O40": [5.05, -0.1, 4.53], "O41": [5.58, 5.88, 7.13], "O42": [2.64, 4.92, 2.9], "O44": [3.75, 5.02, 5.42], "O45": [9.03, 9.82, 7.98], "O50": [-0.29, 3.69, 3.33], "O54": [9.63, 4.18, 9.83], "O55": [0.6, 6.16, 4.95], "O61": [6.03, 2.86, 8.71], "O62": [4.02, 2.91, 0.42], "O64": [11.01, 3.94, 7.22], "O65": [5.86, 8.43, 4.26], "O67": [0.19, 1.07, 7.83], "O78": [1.22, 8.79, 7.27], "O79": [1.97, 0.86, 10.58], "O80": [2.25, 5.78, 7.87], "O81": [4.06, 2.13, 6.19], "O82": [0.32, 8.7, 4.02], "O84": [7.06, 8.14, 6.84], "O88": [1.36, 3.44, 1.15], "Zn91": [2.01, 2.72, 10.07], "Zn93": [10.55, 3.29, 5.35], "Zn95": [2.98, 4.68, 0.93], "Zn100": [1.18, 10.37, 3.59], "Zn103": [0.25, 7.88, 5.82], "Si105": [2.84, 4.48, 8.76]}}, {"charge": "−1", "unpaired_electrons": 1, "carriers": "on or beside the defect", "formation_energy_in_r2scan_ev": 7.97, "correction_included_in_hse06_ev": -0.01, "bonds_of_the_added_Si": "Zn at 2.29, In at 2.68, In at 2.71, In at 2.82 Å", "atoms_with_most_spin": [{"atom": "Si105", "spin": 0.46}, {"atom": "O64", "spin": 0.12, "from_the_added_atom_angstrom": 2.9, "bonds": "Zn at 2.05, In at 2.10, In at 2.20, In at 2.47 Å"}, {"atom": "In18", "spin": 0.1, "from_the_added_atom_angstrom": 2.7, "bonds": "O at 2.11, O at 2.15, O at 2.19, O at 2.23, O at 2.24, Si at 2.71 Å"}], "other_minima": [{"uncorrected_energy_over_this_in_hse06_ev": -0.59, "unpaired_electrons": 1, "carriers": "some spread over the cell"}, {"uncorrected_energy_over_this_in_hse06_ev": -0.37, "unpaired_electrons": 1, "carriers": "some spread over the cell"}, {"uncorrected_energy_over_this_in_hse06_ev": -0.22, "unpaired_electrons": 1, "carriers": "some trapped elsewhere in the film"}], "unpaired_electrons_tried_in_either_method": [1], "starts": {"HSE06": 6, "r²SCAN": 25}, "largest_force_ev_per_angstrom": 0.052, "relaxed_positions_of_atoms_that_moved_over_0.15_angstrom": {"Ga3": [3.79, 1.21, 4.7], "Ga10": [1.52, 3.12, 3.22], "In16": [2.04, 1.97, 7.03], "In18": [4.65, 3.9, 7.17], "In25": [3.6, 1.03, 1.47], "In27": [1.73, 4.94, 6.08], "In30": [10.39, 2.5, 8.79], "O33": [6.12, 5.89, 4.48], "O39": [2.78, 8.72, 9.64], "O40": [5.05, -0.06, 4.51], "O42": [2.62, 4.9, 2.94], "O50": [-0.32, 3.61, 3.29], "O54": [9.59, 4.23, 9.83], "O55": [0.41, 5.99, 4.78], "O62": [4.0, 2.94, 0.47], "O64": [10.95, 3.96, 7.24], "O65": [5.96, 8.61, 4.15], "O67": [0.16, 1.16, 7.87], "O73": [2.87, 10.35, 2.68], "O79": [1.98, 0.79, 10.66], "O80": [2.27, 6.88, 6.65], "O81": [4.05, 2.09, 6.27], "O84": [7.09, 8.14, 6.84], "O88": [1.38, 3.43, 1.15], "O89": [2.29, 0.23, 5.42], "Zn91": [2.08, 2.62, 10.12], "Zn93": [10.54, 3.34, 5.34], "Zn95": [2.94, 4.68, 0.99], "Zn100": [1.2, 10.35, 3.63], "Zn104": [1.9, 7.4, 8.46], "Si105": [2.38, 4.29, 8.6]}}, {"charge": "−2", "unpaired_electrons": 0, "formation_energy_in_r2scan_ev": 9.9, "correction_included_in_hse06_ev": 0.22, "bonds_of_the_added_Si": "Zn at 2.28, In at 2.57, In at 2.58, In at 2.80 Å", "unpaired_electrons_tried_in_either_method": [0], "starts": {"HSE06": 2, "r²SCAN": 21}, "largest_force_ev_per_angstrom": 0.012, "relaxed_positions_of_atoms_that_moved_over_0.15_angstrom": {"Ga3": [3.79, 1.21, 4.73], "Ga10": [1.51, 3.12, 3.25], "In16": [2.05, 2.0, 7.04], "In18": [4.63, 3.9, 7.29], "In25": [3.6, 1.03, 1.48], "In27": [1.7, 4.93, 6.19], "In30": [10.37, 2.51, 8.78], "O33": [6.11, 5.92, 4.49], "O39": [2.8, 8.68, 9.62], "O40": [5.04, -0.06, 4.49], "O42": [2.62, 4.88, 2.93], "O48": [3.37, 7.74, 4.01], "O50": [-0.33, 3.61, 3.29], "O52": [8.66, 1.69, 8.01], "O61": [6.01, 2.91, 8.76], "O62": [4.03, 2.92, 0.52], "O64": [10.72, 3.92, 7.21], "O65": [6.02, 8.67, 4.08], "O67": [0.15, 1.16, 7.86], "O73": [2.86, 10.31, 2.64], "O79": [1.99, 0.81, 10.63], "O80": [2.27, 6.96, 6.6], "O81": [4.06, 2.09, 6.28], "O84": [7.1, 8.16, 6.81], "O88": [1.37, 3.4, 1.15], "Zn91": [2.14, 2.63, 10.08], "Zn93": [10.53, 3.34, 5.32], "Zn95": [2.94, 4.65, 0.98], "Zn104": [1.9, 7.37, 8.44], "Si105": [2.43, 4.31, 8.58]}}]}